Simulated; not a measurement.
{"formula": "PtAs2", "space_group": "Pa-3", "property": "a first look at the mean thermal expansion and, from orthorhombic up, each axis's", "method": {"name": "quasi-harmonic phonons in a learned potential, starting from the crystal as relaxed in r²SCAN", "program": "the learned potential PET-OMAD", "settings": {"potential": "PET-OMAD"}, "run_in": "PET-OMAD", "by_quantity": ["bulk modulus: PET-OMAD, Reuss's bound at 300 K, on a structure that the potential relaxed and DFT didn't", "Grüneisen parameter, linear thermal expansion: PET-OMAD, quasi-harmonic to first order, on a structure that the potential relaxed and DFT didn't, at 300 K", "heat capacity: PET-OMAD, quasi-harmonic to first order, at constant pressure, on a structure that the potential relaxed and DFT didn't, at 300 K", "mean linear thermal expansion: PET-OMAD, quasi-harmonic to first order, on a structure that the potential relaxed and DFT didn't"], "in_general": "The potential, not DFT, relaxes the crystal, whose phonons are calculated with it pulled and pushed. Grüneisen's relation gives the expansion, at the volume of 0 K. A potential's phonons can change erratically with strain. Which axis expands most is often wrong. The potential gives the forces and stresses. Our own scripts relax the crystal and take its compliance and force constants by finite differences, phonopy interpolates those, and the scripts sum over the modes.", "caveats": ["This first-order formula was chosen here over the full quasi-harmonic one because it matched measured expansions better, and this crystal may have been among those compared."]}, "values": {"mean_linear_thermal_expansion_at_300_K_by_a_learned_potential_in_10⁻⁶/K": 7.3, "mean_linear_thermal_expansion_from_300_to_1000_K_by_a_learned_potential_in_10⁻⁶/K": 7.7, "mean_Grüneisen_parameter_at_300_K_by_a_learned_potential": 1.39, "thermal_pressure_coefficient_at_300_K_by_a_learned_potential_in_MPa/K": 2.98, "Reuss_bulk_modulus_at_300_K_by_a_learned_potential_in_GPa": "133.9 (and 139.1 at 0 K without vibrations)", "heat_capacity_at_constant_pressure_at_300_K_by_a_learned_potential_in_J/(K·mol_of_atoms)": 23.5, "thermal_expansion_along_a_at_300_K_by_a_learned_potential_in_10⁻⁶/K": 7.3, "thermal_expansion_along_b_at_300_K_by_a_learned_potential_in_10⁻⁶/K": 7.3, "thermal_expansion_along_c_at_300_K_by_a_learned_potential_in_10⁻⁶/K": 7.3}, "structure": {"cell": {"a": 6.009}, "sites": [["Pt", "4a", 0, 0, 0], ["As", "8c", 0.384, 0.384, 0.384]], "relaxed_in": "r²SCAN", "starting_structure": "a measured one from the Crystallography Open Database"}, "notes_on_the_results": {"notes": ["Thermal expansion, quasi-harmonic to first order, in the learned potential PET-OMAD, which learned PBEsol. The potential itself relaxed the crystal, to 17.92 Å³ per atom, and every value here is for that structure, which DFT didn't relax. The phonons are on a dense mesh, with the crystal pulled and pushed a little. It leaves out electrons, spins, defects, melting and other changes of phase, and any anharmonicity beyond the modes' shift with strain.", "At 300 K the mean linear coefficient is 7.3 × 10⁻⁶/K. The mean coefficient is 4.1 at 100 K, 6.6 at 200 K, 7.5 at 400 K, 7.7 at 500 K, 7.8 at 700 K, 7.8 at 1000 K and 7.9 at 1300 K, and averages 7.7 from 300 to 1000 K. The modes and the stiffness are kept as at 0 K, so a real crystal's coefficient usually rises further when hot.", "At 300 K the coefficient is the mean Grüneisen parameter, 1.39, times the heat capacity, 2.15 J/(K cm³), over three times the bulk modulus, 136.8 GPa by Reuss's bound, all at the volume that zero-point motion gives at 0 K. The first two multiply to the thermal pressure coefficient, by which the pressure rises at fixed volume: 2.98 MPa/K.", "The lowest third of the modes, at 104 cm⁻¹ on average and with 60% of their kinetic energy on Pt, have a Grüneisen parameter of 0.71, and add 1.3 × 10⁻⁶/K to the mean coefficient. For the middle third (191 cm⁻¹, 73% on As) those are 1.78 and 3.1, and for the highest (250 cm⁻¹, 87% on As) 1.72 and 2.9.", "Zero-point motion changes the static crystal's volume by +0.34%, and warming to 300 K by a further +0.42%. That takes the bulk modulus from the static crystal's 139.1 GPa to 133.9. The heat capacity at 300 K is 23.3 J/(K·mol of atoms) at constant volume, and 23.5 at constant pressure."]}, "run_times": {"this_calculation": ["The learned potential PET-OMAD, relaxation (12 atoms): 10 s on 4 vCPUs (AMD EPYC).", "The learned potential PET-OMAD, relaxation, and quasi-harmonic phonons in supercells (12-atom unit cell): 90 s on 4 vCPUs (AMD EPYC).", "Together these used 6.7 vCPU-minutes."]}}